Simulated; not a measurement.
{"material": "amorphous ZrO₂", "defect": "Pt in place of Zr", "method": "These results are calculated by density functional theory, in the hybrid HSE06 unless a key names another functional. The film is modelled by 6 periodic cells, with no surface, which were chosen from 12 for a low energy and a wide gap. First the learned potential PET-MAD-S 1.6 quenched them from the melt at about 70 K/ps, with springs to keep hot anions from pairing. r²SCAN then aged each by keeping whichever of over 100 local disturbances lowered it, and r²SCAN+rVV10 relaxed it to zero stress. Plain r²SCAN then relaxed its atoms once more. Each site is a random Zr atom of a cell. The film only relaxes about the defect, and isn't melted or annealed with it, so an impurity that was there during growth may be bonded otherwise. Our plane-wave PAW DFT code relaxed each charge at fixed volume and spin, first in r²SCAN (500 eV) from distorted starts and from the neighbouring charges' structures, and then in HSE06 (450 eV) from the best of those, at Γ. Spin–orbit coupling and zero-point motion are left out. Charged cells have Kumagai and Oba's correction, and vertical levels that of Gake et al., both in our own code, with the film's dielectric constants from perturbation theory in r²SCAN, at Γ in one to three of its cells.", "known_error": "In our tests, mostly on vacancies, H and main-group guests in oxides and nitrides, a site's thermodynamic level in HSE06 moved by 0.05 eV in VASP at the same structures (root mean square), by 0.2 in a cell four times as large, and by 0.2 with 60% more starts, which moved a mean of six sites by 0.1. Most hardly moved, and a few by 1 eV or more. Those starts moved HSE06's vertical levels by 0.4 eV, and formation energies in both HSE06 and r²SCAN by 0.2, apart from two sites in Si₃N₄. Where we compared them, HSE06's gaps of such cells lay from about 1.5 eV under measured ones (SiO₂ and AlN) to about 1 over (Nb₂O₅), so whether a level near an edge is in a real film's gap isn't settled.", "check_against_measurements": "In HSE06, eleven vertical levels in amorphous oxides were 0.9 eV from measured absorption, photoemission and detrapping energies (root mean square), which misses our bar of 0.6, though an absorption also has the attraction that these leave out. The error in a change was 1.2 eV, against 2.1 for predicting none. HSE06's thermodynamic levels in two silicate glasses failed against redox potentials in melts: under 80% of pairs were in order, and changes were worse than predicting none. A melt compensates each charge and these cells don't, and the errors follow the defect's charge, by about 1 eV for each unit.", "definitions": "A level is the Fermi level at which two relaxed charges are equal in energy, whatever barrier lies between them. A vertical level keeps the atoms of its first charge, and has no attraction between electron and hole. Each method's edges are its own highest filled and lowest empty levels of the same cell with nothing added. They can be tail states, and they and the film's own traps can lie on the miscoordinated atoms that a fast quench leaves. U is the level at which a charge gains an electron less that at which it loses one. It is given only at sites where every carrier is on or beside the defect, and the spin on the Pt changes in both steps with no bond between anions made or broken, so its mean needn't be the difference of the mean levels. A carrier counts as spread if under about half of it lies in a sphere of 15 atoms' volume. So small a cell can't hold a shallow, hydrogen-like state. A state with no unpaired electron is spin-restricted. Each method has its own state of each charge, which is the lowest that it found, except that one with a spread carrier has to be 0.7 eV lower to count, and one with a carrier trapped elsewhere 0.5 eV. Charges that weren't tried can be lower, as the film itself can trap further carriers. A bond is any contact within 0.45 Å of the covalent radii's sum that no third atom bridges at over 80°. Formation energies have the Fermi level at the method's own valence edge, and exchange atoms with fcc Pt and ω-Zr. They leave out what the glass itself gained, where undoing the defect shows a gain. If the Pt held all the change, its formal valence would be the charge plus 4. An atom's spin or share is that in its Voronoi cell.", "charges_tried": ["+1", "0", "−1", "−2", "−3", "−4"], "site": "4 of 6", "place_angstrom": [8.26, 3.01, 4.91], "bonds_of_the_Zr_that_was_there_in_r2scan": "O at 2.03, O at 2.03, O at 2.08, O at 2.13, O at 2.17, O at 2.27, O at 2.37 Å", "the_host_cells_atoms_by_number_of_bonds_in_r2scan": {"O": {"2": 1, "3": 39, "4": 31, "5": 1}, "Zr": {"5": 1, "6": 10, "7": 18, "8": 6, "9": 1}}, "structure_before_relaxing_made_from_the_r2scan_host": {"lattice_angstrom": [[11.041, -0.107, 0.122], [-0.105, 10.782, 0.028], [0.122, 0.026, 10.953]], "positions_angstrom": {"O1": [5.51, 8.08, 8.32], "O2": [8.86, 9.59, 6.84], "O3": [7.61, 2.28, 3.08], "O4": [1.16, 2.98, 8.62], "O5": [11.15, 0.5, 3.02], "O6": [10.38, 8.75, 3.16], "O7": [1.52, 3.02, 2.98], "O8": [6.47, 6.99, 5.69], "O9": [3.62, 4.67, 4.07], "O10": [1.68, 5.75, 6.64], "O11": [10.13, 2.62, 3.97], "O12": [0.01, 10.02, 5.31], "O13": [8.97, 2.96, 6.81], "O14": [3.44, 6.19, 1.74], "O15": [5.95, 10.81, 1.0], "O16": [10.96, 1.45, 0.61], "O17": [1.36, 7.7, 2.43], "O18": [6.65, 10.37, 7.87], "O19": [3.98, 9.47, 10.57], "O20": [6.3, 4.5, 7.44], "O21": [0.98, 7.93, 10.6], "O22": [0.72, 5.46, 1.34], "O23": [4.55, 5.43, 10.55], "O24": [4.47, 9.23, 6.11], "O25": [5.47, 8.26, 1.84], "O26": [9.02, 11.32, 9.09], "O27": [6.74, 1.75, 6.03], "O28": [7.2, 5.17, 1.77], "O29": [3.93, 6.95, 5.13], "O30": [5.68, 6.32, 3.46], "O31": [2.52, 0.99, 10.52], "O32": [7.64, -1.32, 10.39], "O33": [5.76, 2.84, 0.75], "O34": [9.82, 8.29, 8.94], "O35": [1.56, 7.88, 5.03], "O36": [2.75, 9.08, 8.3], "O37": [1.91, 10.08, 1.52], "O38": [4.08, 3.5, 6.29], "O39": [7.22, 4.72, 9.86], "O40": [0.88, 5.55, 4.19], "O41": [8.94, 8.22, 0.98], "O42": [7.56, 8.13, 3.37], "O43": [6.88, 9.59, 5.28], "O44": [6.84, 4.45, 4.73], "O45": [9.06, 0.79, 5.12], "O46": [0.67, 7.89, 7.31], "O47": [8.34, 10.53, 2.71], "O48": [5.5, -0.41, 3.36], "O49": [9.83, 6.15, 10.54], "O50": [5.21, 0.97, 9.47], "O51": [3.99, 3.34, 8.91], "O52": [4.86, 1.91, 4.15], "O53": [9.47, 3.35, 9.7], "O54": [9.57, 6.08, 2.7], "O55": [1.84, 5.56, 9.3], "O56": [7.26, 2.23, 8.6], "O57": [9.19, 7.46, 5.36], "O58": [6.47, 7.07, 10.67], "O59": [8.13, 1.59, 0.54], "O60": [2.18, 0.72, 4.27], "O61": [10.13, 5.5, 7.65], "O62": [3.83, 1.21, 1.72], "O63": [4.37, 0.84, 7.04], "O64": [9.39, 4.86, 4.84], "O65": [3.43, 8.74, 3.34], "O66": [2.5, 3.34, 0.59], "O67": [1.54, 2.87, 5.88], "O68": [10.7, 0.94, 7.19], "O69": [9.55, 3.51, 1.63], "O70": [7.68, 6.7, 8.24], "O71": [0.52, 10.59, 9.18], "O72": [4.08, 5.98, 7.49], "Zr73": [10.72, 9.62, 7.65], "Zr74": [2.8, 7.58, 6.77], "Zr75": [7.3, 9.25, 1.59], "Zr76": [3.0, 2.78, 4.47], "Zr77": [8.45, 4.33, 8.25], "Zr78": [0.15, 6.69, 9.0], "Zr79": [5.44, 2.51, 7.7], "Zr80": [7.26, 0.61, 10.04], "Zr81": [8.38, 7.53, 10.12], "Zr82": [1.66, 1.44, 1.62], "Zr83": [7.89, 3.7, 0.48], "Zr84": [10.78, 4.38, 3.03], "Zr85": [10.85, 1.71, 9.5], "Zr86": [5.32, 11.05, 5.41], "Zr87": [4.04, 9.83, 1.67], "Zr88": [5.87, 1.57, 2.38], "Zr89": [5.1, 5.24, 5.52], "Zr90": [5.41, 8.26, 4.19], "Zr91": [10.85, 6.29, 5.84], "Zr92": [1.23, 9.45, 3.61], "Zr93": [1.96, 9.71, 10.28], "Zr94": [7.88, 6.15, 3.91], "Zr95": [2.4, 4.1, 7.58], "Zr96": [9.0, 9.47, 4.52], "Zr97": [2.4, 5.25, 0.23], "Zr98": [5.48, 6.19, 1.32], "Zr99": [2.59, 6.54, 3.58], "Zr100": [0.26, 1.38, 5.06], "Zr101": [9.49, 1.45, 2.2], "Zr102": [7.15, 8.35, 7.05], "Zr103": [4.1, 2.28, 10.67], "Zr104": [10.69, 7.28, 1.55], "Zr105": [8.44, 0.9, 7.16], "Zr106": [4.62, 9.93, 8.41], "Zr107": [5.67, 6.0, 8.92], "Pt108": [8.26, 3.01, 4.91]}}, "gap_in_hse06_ev": 4.98, "gap_in_r2scan_ev": 3.82, "levels": [{"charges": "+1/0", "above_valence_edge_in_hse06_ev": 0.64, "below_conduction_edge_in_hse06_ev": 4.34, "above_valence_edge_in_r2scan_ev": 0.17}, {"charges": "0/−1", "above_valence_edge_in_hse06_ev": 2.63, "below_conduction_edge_in_hse06_ev": 2.35, "above_valence_edge_in_r2scan_ev": 1.9}, {"charges": "−1/−2", "above_valence_edge_in_hse06_ev": 2.17, "below_conduction_edge_in_hse06_ev": 2.8, "above_valence_edge_in_r2scan_ev": 1.42}, {"charges": "−2/−3", "above_valence_edge_in_hse06_ev": 4.72, "below_conduction_edge_in_hse06_ev": 0.26, "above_valence_edge_in_r2scan_ev": 3.88}, {"charges": "−3/−4", "above_valence_edge_in_hse06_ev": 3.26, "below_conduction_edge_in_hse06_ev": 1.72, "above_valence_edge_in_r2scan_ev": 2.36}, {"charges": "0/−2", "above_valence_edge_in_hse06_ev": 2.4, "below_conduction_edge_in_hse06_ev": 2.58, "above_valence_edge_in_r2scan_ev": 1.66}, {"charges": "−2/−4", "above_valence_edge_in_hse06_ev": 3.99, "below_conduction_edge_in_hse06_ev": 0.99, "above_valence_edge_in_r2scan_ev": 3.12}], "vertical_levels": [{"from_charge": "+1", "to_charge": "0", "above_valence_edge_in_hse06_ev": 1.52, "below_conduction_edge_in_hse06_ev": 3.46}, {"from_charge": "0", "to_charge": "+1", "above_valence_edge_in_hse06_ev": -0.1, "below_conduction_edge_in_hse06_ev": 5.08, "notes_on_hse06": ["Here it lies within the valence band."]}, {"from_charge": "0", "to_charge": "−1", "above_valence_edge_in_hse06_ev": 4.17, "below_conduction_edge_in_hse06_ev": 0.81}, {"from_charge": "−1", "to_charge": "0", "above_valence_edge_in_hse06_ev": 1.05, "below_conduction_edge_in_hse06_ev": 3.93}, {"from_charge": "−1", "to_charge": "−2", "above_valence_edge_in_hse06_ev": 4.1, "below_conduction_edge_in_hse06_ev": 0.88}, {"from_charge": "−2", "to_charge": "−1", "above_valence_edge_in_hse06_ev": 0.85, "below_conduction_edge_in_hse06_ev": 4.13}, {"from_charge": "−3", "to_charge": "−2", "above_valence_edge_in_hse06_ev": 3.09, "below_conduction_edge_in_hse06_ev": 1.89}, {"from_charge": "−4", "to_charge": "−3", "above_valence_edge_in_hse06_ev": 2.11, "below_conduction_edge_in_hse06_ev": 2.87}], "u_by_charge_in_hse06_ev": {"0": 1.99, "−1": -0.45, "−2": 2.54, "−3": -1.46}, "states_in_hse06": [{"charge": "+1", "unpaired_electrons": 1, "carriers": "on or beside the defect", "lowest_of_the_charges_tried_at_fermi_levels": "below 0.64 eV", "formation_energy_in_r2scan_ev": 10.1, "correction_included_in_hse06_ev": 0.06, "bonds_of_the_added_Pt": "O at 1.94, O at 1.94, O at 1.95, O at 1.96, O at 2.02, O at 2.03 Å", "atoms_with_most_spin": [{"atom": "O44", "spin": 0.53, "from_the_added_atom_angstrom": 1.9, "bonds": "Pt at 1.94, Zr at 2.25, Zr at 2.34 Å"}, {"atom": "Pt108", "spin": 0.28}], "unpaired_electrons_tried_in_either_method": [1, 3, 5], "starts": {"HSE06": 3, "r²SCAN": 19}, "largest_force_ev_per_angstrom": 0.017, "relaxed_positions_of_atoms_that_moved_over_0.15_angstrom": {"O1": [5.71, 8.07, 8.3], "O2": [8.85, 9.83, 6.64], "O11": [9.94, 2.78, 4.01], "O13": [8.84, 3.02, 6.64], "O28": [7.02, 4.91, 1.6], "O30": [5.88, 6.22, 3.56], "O33": [5.74, 2.66, 0.62], "O34": [9.38, 8.37, 8.54], "O39": [7.16, 4.6, 9.75], "O44": [7.13, 4.31, 4.78], "O46": [0.67, 8.0, 7.42], "O57": [9.13, 7.6, 5.52], "O64": [9.62, 5.16, 4.92], "O70": [7.7, 6.51, 8.26], "Zr94": [8.06, 6.27, 4.17], "Zr102": [7.47, 8.31, 7.1], "Pt108": [8.11, 2.64, 4.86]}}, {"charge": "0", "unpaired_electrons": 0, "carriers": "on or beside the defect", "lowest_of_the_charges_tried_at_fermi_levels": "above 0.64 eV and below 2.40 eV", "formation_energy_in_r2scan_ev": 10.27, "bonds_of_the_added_Pt": "O at 1.96, O at 1.98, O at 1.99, O at 2.02, O at 2.03, O at 2.05 Å", "unpaired_electrons_tried_in_either_method": [0, 2, 4], "starts": {"HSE06": 1, "r²SCAN": 14}, "largest_force_ev_per_angstrom": 0.03, "relaxed_positions_of_atoms_that_moved_over_0.15_angstrom": {"O11": [9.94, 2.74, 4.02], "O13": [8.84, 3.0, 6.69], "O28": [7.05, 4.98, 1.54], "O30": [5.82, 6.25, 3.5], "O33": [5.73, 2.7, 0.63], "O34": [9.73, 8.32, 8.82], "O44": [7.09, 4.38, 4.74], "O53": [9.49, 3.35, 9.55], "O57": [9.12, 7.56, 5.5], "O64": [9.65, 5.13, 4.92], "Zr94": [8.04, 6.19, 4.16], "Pt108": [8.12, 2.61, 4.9]}}, {"charge": "−1", "unpaired_electrons": 1, "carriers": "on or beside the defect", "formation_energy_in_r2scan_ev": 12.17, "correction_included_in_hse06_ev": 0.08, "bonds_of_the_added_Pt": "O at 1.99, O at 2.00, O at 2.02, O at 2.06, O at 2.31, O at 2.34 Å", "atoms_with_most_spin": [{"atom": "Pt108", "spin": 0.65}, {"atom": "O11", "spin": 0.14, "from_the_added_atom_angstrom": 2.3, "bonds": "Zr at 2.02, Zr at 2.13, Zr at 2.20, Pt at 2.31 Å"}, {"atom": "O27", "spin": 0.11, "from_the_added_atom_angstrom": 2.3, "bonds": "Zr at 2.02, Zr at 2.13, Zr at 2.16, Pt at 2.34 Å"}], "other_minima": [{"uncorrected_energy_over_this_in_hse06_ev": 0.25, "unpaired_electrons": 1}], "unpaired_electrons_tried_in_either_method": [1, 3], "starts": {"HSE06": 2, "r²SCAN": 13}, "largest_force_ev_per_angstrom": 0.036, "relaxed_positions_of_atoms_that_moved_over_0.15_angstrom": {"O1": [5.65, 8.04, 8.27], "O2": [8.8, 9.86, 6.63], "O3": [7.56, 2.34, 2.9], "O10": [1.61, 5.83, 6.79], "O13": [8.74, 3.09, 6.63], "O18": [6.73, 10.31, 8.0], "O21": [0.88, 8.04, 10.55], "O24": [4.29, 9.2, 6.11], "O27": [6.55, 1.58, 6.12], "O28": [7.06, 5.04, 1.6], "O34": [9.32, 8.4, 8.54], "O36": [2.85, 8.99, 8.38], "O43": [6.74, 9.55, 5.37], "O44": [7.0, 4.47, 4.73], "O45": [9.02, 0.94, 5.0], "O46": [0.63, 8.05, 7.42], "O49": [9.88, 6.28, 10.45], "O57": [9.1, 7.6, 5.52], "O64": [9.63, 5.16, 4.88], "O68": [10.64, 1.08, 7.11], "O70": [7.67, 6.52, 8.25], "Zr73": [10.59, 9.74, 7.6], "Zr86": [5.15, 10.99, 5.42], "Zr94": [8.0, 6.23, 4.15], "Zr102": [7.43, 8.33, 7.1], "Zr105": [8.4, 1.06, 7.12], "Pt108": [8.06, 2.76, 4.79]}}, {"charge": "−2", "unpaired_electrons": 0, "carriers": "on or beside the defect", "lowest_of_the_charges_tried_at_fermi_levels": "above 2.40 eV and below 3.99 eV", "formation_energy_in_r2scan_ev": 13.59, "correction_included_in_hse06_ev": 0.29, "bonds_of_the_added_Pt": "O at 1.95, O at 2.00, O at 2.01, O at 2.02 Å", "unpaired_electrons_tried_in_either_method": [0, 2], "starts": {"HSE06": 1, "r²SCAN": 17}, "largest_force_ev_per_angstrom": 0.022, "relaxed_positions_of_atoms_that_moved_over_0.15_angstrom": {"O13": [9.2, 2.76, 7.0], "O27": [6.63, 1.64, 6.14], "O28": [7.11, 5.08, 1.52], "O39": [7.44, 4.92, 9.72], "O40": [0.75, 5.5, 4.24], "O41": [8.85, 8.08, 1.05], "O45": [9.19, 0.65, 5.09], "O49": [9.92, 6.18, 10.67], "O54": [9.59, 6.01, 2.88], "O61": [10.19, 5.54, 7.84], "O64": [9.09, 5.03, 5.57], "O68": [10.85, 0.83, 7.19], "O70": [7.62, 6.93, 8.21], "Zr77": [8.51, 4.27, 8.01], "Zr83": [7.91, 3.68, 0.3], "Zr94": [7.91, 6.21, 4.17], "Zr102": [7.0, 8.5, 7.07], "Zr105": [8.41, 0.96, 6.99], "Pt108": [8.4, 3.53, 4.41]}}, {"charge": "−3", "unpaired_electrons": 1, "carriers": "on or beside the defect", "formation_energy_in_r2scan_ev": 17.47, "correction_included_in_hse06_ev": 0.66, "bonds_of_the_added_Pt": "O at 2.00, O at 2.05, O at 2.21, O at 2.34 Å", "atoms_with_most_spin": [{"atom": "Pt108", "spin": 0.66}, {"atom": "O64", "spin": 0.11, "from_the_added_atom_angstrom": 2.3, "bonds": "Zr at 2.09, Zr at 2.17, Zr at 2.28, Pt at 2.34 Å"}, {"atom": "O3", "spin": 0.1, "from_the_added_atom_angstrom": 2.2, "bonds": "Zr at 1.92, Zr at 2.12, Pt at 2.21 Å"}], "other_minima": [{"uncorrected_energy_over_this_in_hse06_ev": 0.3, "unpaired_electrons": 1}], "unpaired_electrons_tried_in_either_method": [1, 3], "starts": {"HSE06": 2, "r²SCAN": 15}, "largest_force_ev_per_angstrom": 0.012, "relaxed_positions_of_atoms_that_moved_over_0.15_angstrom": {"O3": [7.6, 2.16, 2.87], "O13": [9.2, 2.77, 6.99], "O21": [1.02, 7.98, 10.75], "O26": [8.98, 11.31, 8.92], "O27": [6.62, 1.65, 6.12], "O28": [7.07, 5.01, 1.46], "O33": [5.79, 2.72, 0.6], "O39": [7.53, 5.0, 9.71], "O40": [0.69, 5.5, 4.29], "O41": [8.86, 8.05, 1.03], "O45": [9.18, 0.64, 5.06], "O49": [9.98, 6.18, 10.7], "O54": [9.57, 6.02, 2.9], "O57": [9.35, 7.56, 5.29], "O59": [8.25, 1.52, 0.37], "O61": [10.3, 5.51, 7.95], "O64": [9.01, 5.23, 5.88], "O68": [10.85, 0.83, 7.17], "O70": [7.63, 6.95, 8.18], "Zr77": [8.54, 4.35, 7.93], "Zr78": [0.26, 6.77, 9.15], "Zr81": [8.4, 7.35, 10.13], "Zr83": [7.93, 3.64, 0.25], "Zr91": [10.81, 6.28, 6.03], "Zr94": [7.93, 6.18, 4.26], "Zr99": [2.48, 6.47, 3.66], "Zr102": [6.99, 8.52, 7.08], "Zr105": [8.42, 0.97, 6.96], "Pt108": [8.41, 3.49, 4.43]}}, {"charge": "−4", "unpaired_electrons": 0, "carriers": "on or beside the defect", "lowest_of_the_charges_tried_at_fermi_levels": "above 3.99 eV", "formation_energy_in_r2scan_ev": 19.84, "correction_included_in_hse06_ev": 1.17, "bonds_of_the_added_Pt": "O at 1.98, O at 1.99 Å", "unpaired_electrons_tried_in_either_method": [0, 2], "starts": {"HSE06": 1, "r²SCAN": 19}, "largest_force_ev_per_angstrom": 0.042, "relaxed_positions_of_atoms_that_moved_over_0.15_angstrom": {"O1": [5.3, 8.18, 8.36], "O3": [7.55, 2.13, 3.0], "O8": [6.35, 7.22, 5.74], "O9": [3.77, 4.67, 4.05], "O10": [1.58, 5.81, 6.88], "O13": [9.11, 2.85, 6.76], "O18": [6.53, 10.45, 7.98], "O20": [6.1, 4.53, 7.61], "O24": [4.31, 9.24, 6.08], "O26": [8.97, 11.41, 8.92], "O27": [6.5, 1.61, 6.13], "O28": [7.27, 5.12, 1.27], "O30": [5.94, 6.25, 3.5], "O33": [5.34, 2.96, 0.92], "O34": [9.84, 8.13, 9.01], "O39": [7.63, 5.08, 9.61], "O40": [1.15, 5.48, 4.25], "O41": [8.89, 8.02, 0.92], "O43": [6.75, 9.72, 5.28], "O44": [7.4, 5.03, 5.69], "O45": [9.14, 0.63, 5.04], "O47": [8.44, 10.49, 2.53], "O49": [9.97, 5.96, 10.6], "O52": [4.65, 1.87, 4.16], "O53": [9.66, 3.37, 9.42], "O56": [7.24, 2.38, 8.53], "O59": [8.11, 1.92, 0.38], "O60": [2.1, 0.63, 4.4], "O61": [10.02, 5.62, 7.64], "O62": [3.72, 1.11, 1.67], "O63": [4.22, 0.83, 7.16], "O64": [9.82, 5.04, 4.93], "O68": [10.83, 0.84, 7.18], "O69": [9.79, 3.53, 1.63], "O70": [7.52, 7.0, 8.16], "O71": [0.39, 10.47, 9.24], "Zr74": [2.91, 7.69, 6.76], "Zr77": [8.34, 4.33, 7.75], "Zr81": [8.41, 7.22, 10.08], "Zr83": [8.52, 3.96, 0.14], "Zr84": [10.81, 4.35, 3.23], "Zr86": [5.09, 11.06, 5.41], "Zr88": [5.74, 1.71, 2.39], "Zr89": [5.27, 5.27, 5.53], "Zr91": [11.01, 6.33, 5.82], "Zr94": [8.12, 6.22, 4.15], "Zr102": [6.95, 8.59, 7.1], "Zr105": [8.37, 1.05, 6.93], "Zr106": [4.54, 10.06, 8.57], "Pt108": [7.33, 3.59, 4.33]}}]}